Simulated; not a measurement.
{"formula": "ZnInGaTeSe3", "space_group": "P1", "property": "electronic permittivity and Born charges", "method": {"name": "HSE06 perturbation theory, with the ions held, on the structure from r²SCAN+rVV10", "program": "dft", "known_error": "In our tests of HSE06 on 19 crystals without moments, the electronic permittivity was typically 2% from the measured one, and at worst 35% too low."}, "notes": ["The indices and the reflectance, at normal incidence, hold well below the gap and above the vibrations, and the polarisability is by Clausius and Mossotti's relation. A single permittivity is a mean over directions, and the single index and the reflectance follow from the mean electronic permittivity. The principal indices are listed lowest first, and the birefringence is their spread.", "Tensors have x along a and y in the plane of a and b, and a Born tensor is that of the atom at its site's listed position, with a row for each direction of the field. An element's sites are numbered in the structure's order.", "The structure's stability wasn't tested in HSE06.", "The values leave out spin–orbit coupling.", "The remaining notes are on the crystal's structure and ground state.", "The gap in r²SCAN+rVV10 is typically 20 to 30% too narrow, by our tests.", "With spin–orbit coupling a gap in r²SCAN+rVV10 is usually too narrow, so it needn't be nearer the real one than the gap without."], "structure": {"cell": {"a": 5.818, "b": 5.825, "c": 6.868, "alpha": 113.88, "beta": 113.8, "gamma": 91.31}, "sites": [["Zn", "1a", 0, 0, 0], ["In", "1a", 0.4862, 0.5177, 0.0031], ["Ga", "1a", 0.2585, 0.7765, 0.5142], ["Te", "1a", 0.8811, 0.3746, 0.2923], ["Se", "1a", 0.0983, 0.1192, 0.7326], ["Se", "1a", 0.3786, 0.9176, 0.2747], ["Se", "1a", 0.6223, 0.636, 0.7316]], "relaxed_in": "r²SCAN+rVV10", "starting_structure": "a calculated one from the Open Quantum Materials Database"}, "values": {"electronic_permittivity": 6.9, "refractive_index": 2.63, "principal_refractive_indices": [2.61, 2.624, 2.645], "birefringence": 0.035, "reflectance_below_the_gap": 0.201, "electronic_polarisability_Å3_per_formula_unit": 30.0, "electronic_permittivity_tensor": [[6.85, -0.02, -0.04], [-0.02, 6.89, -0.06], [-0.04, -0.06, 6.96]], "born_charges_e": [{"site": "Zn", "mean": 2.12, "tensor": [[2.22, 0.35, 0], [-0.38, 2.13, -0.02], [-0.04, 0.06, 2.0]]}, {"site": "In", "mean": 2.85, "tensor": [[2.82, -0.53, 0], [0.47, 2.93, -0.02], [0.1, -0.04, 2.79]]}, {"site": "Ga", "mean": 2.6, "tensor": [[2.43, 0.25, 0], [-0.26, 2.44, 0.02], [0.03, 0, 2.93]]}, {"site": "Te", "mean": -1.49, "tensor": [[-1.57, 0.35, -0.38], [0.43, -1.39, -0.47], [-0.38, -0.46, -1.5]]}, {"site": "Se1", "mean": -2.02, "tensor": [[-1.88, -0.41, 0.28], [-0.33, -2.08, -0.39], [0.43, -0.48, -2.1]]}, {"site": "Se2", "mean": -2.05, "tensor": [[-2.11, 0.37, 0.59], [0.43, -1.98, 0.51], [0.44, 0.4, -2.06]]}, {"site": "Se3", "mean": -2.0, "tensor": [[-1.91, -0.38, -0.5], [-0.36, -2.04, 0.36], [-0.57, 0.53, -2.07]]}]}, "ground_state": {"method": "r²SCAN+rVV10", "program": "dft", "energy_above_hull_meV_per_atom": 19, "magnetic_order": "none"}, "run_times": {"this_property": ["HSE06 single point (7 atoms, 3×3×3 k-mesh): 17 s on 16 vCPUs (AMD EPYC).", "HSE06 DFPT permittivity and Born charges with their ground state (7 atoms, 3×3×3 k-mesh, 4×4×4 k-mesh for the field's response in a reduced basis, 8×8×8 k-mesh for the sum of the electric susceptibility, 2×2×2 k-mesh for the exact exchange in that response): 18 min on 32 vCPUs (AMD EPYC).", "Together these used 9.9 vCPU-hours."]}}